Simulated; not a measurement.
{"formula": "Ba2In2Se5", "space_group": "Pbca", "property": "the gap and the moments in a hybrid functional", "method": {"name": "a hybrid functional, starting from the crystal as relaxed in r²SCAN+rVV10", "program": "dft", "settings": {"hybrid": "B3LYP"}, "run_in": "B3LYP", "as_run": ["The DFT code calculated the crystal as relaxed in r²SCAN+rVV10, with no atom moved, in B3LYP, which has 20% exact exchange at every range, with parameters fitted to molecules."], "in_general": "Bands and any moments are made self-consistent in the hybrid from the ground state's magnetic order, with atoms held and without spin–orbit coupling. The less a crystal screens, the more exact exchange it needs. In our tests against 125 nonmagnetic solids' measured gaps, HSE06 was mostly nearer where PBE0 gave under 5 eV, which averaged 0.5 too wide. PBE0 was nearer above. Beyond 6.5 eV both fell short. The DFT code gives the levels and the moments, and our own scripts find the band edges among them."}, "notes": ["The DFT code calculated the crystal as relaxed in r²SCAN+rVV10, with no atom moved, in B3LYP, which has 20% exact exchange at every range, with parameters fitted to molecules."], "values": {"band_gap_by_B3LYP_in_eV": 2.7}, "structure": {"cell": {"a": 12.254, "b": 13.684, "c": 13.19}, "sites": [["Ba", "8c", 0.0053, 0.1916, 0.0306], ["Ba", "8c", 0.2495, 0.6902, 0.7452], ["In", "8c", 0.0604, 0.5512, 0.1942], ["In", "8c", 0.2285, 0.0272, 0.465], ["Se", "8c", 0.002, 0.7268, 0.2162], ["Se", "8c", 0.0676, 0.5743, 0.8935], ["Se", "8c", 0.0888, 0.0262, 0.8758], ["Se", "8c", 0.2326, 0.0434, 0.146], ["Se", "8c", 0.2419, 0.212, 0.4879]], "relaxed_in": "r²SCAN+rVV10", "starting_structure": "a measured one from the Crystallography Open Database"}, "notes_on_the_results": {"notes": ["Band gap (B3LYP): 2.70 eV, direct, at Γ. r²SCAN+rVV10's own gap is 1.91 eV, and direct."]}, "run_times": {"this_calculation": ["B3LYP single point (72 atoms, 2 k-points): 44 s on 32 vCPUs (AMD EPYC)."]}}